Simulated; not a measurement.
{"formula": "La4CoZn2", "space_group": "P2_1/m", "property": "relaxed structure and formation energy", "method": {"name": "r²SCAN", "program": "dft", "known_error": "On alloys and other crystals with few anions or none in our tests, it missed measured formation enthalpies by 0.05 eV per atom and volumes by 1.5% on average. Its competing phases and elements may have used any of our builds. Put on one zero, their energies agreed within 0.13 meV per atom in nine of ten, but about one magnetic run in fifty ended in another state."}, "notes": ["A learned potential took the relaxation's first steps, and DFT finished it. No distortion of lower symmetry was looked for, except any that an order of spins or orbitals brings, so the crystal may be unstable against one.", "The hull is built from a list of measured and predicted phases of these elements, in the same method. Most of those were relaxed by a learned potential and then loosely by DFT, which in a few left the potential's cell as it was.", "In our tests the cohesive energies of 22 transition metals missed by 0.4 eV per atom on average, and a compound carries its elements' errors in proportion.", "The states at the Fermi level are averaged over about 0.1 eV.", "A label such as La1 counts that element's sites, in the structure's order.", "The formation energy is relative to double hcp La, ferromagnetic fcc Co (lower in r²SCAN than its usual form) and hcp Zn.", "Our list of phases has no other structure of this formula, so none was compared.", "r²SCAN puts the magnetic metals Cr, Fe and Co too low in energy beside many of their compounds, so one that has been made can seem unstable, most of all where that element is among its competing phases. In our tests, the formation energies of CoSb, Co₂P, Zr₂Co, HfCo₂, FeGe, FeSi and Cr₃Si lay about 0.1 to 0.2 eV per atom above measured ones, but those of Pt's alloys with Cr or Fe (CrPt₃, FePt, FePt₃ and Fe₃Pt) lay about as far below."], "structure": {"cell": {"a": 7.095, "b": 7.045, "c": 8.454, "beta": 114.8}, "sites": [["La", "2e", 0.1842, 0.25, 0.0979], ["La", "2e", 0.7714, 0.25, 0.6458], ["La", "4f", 0.3468, 0.0182, 0.7227], ["Co", "2e", 0.4026, 0.25, 0.3906], ["Zn", "2e", 0.0446, 0.25, 0.3909], ["Zn", "2e", 0.7189, 0.25, 0.0113]], "relaxed_in": "r²SCAN", "before_relaxation": {"source": "a calculated one from the Alexandria database", "space_group": "P2_1/m", "cell": {"a": 7.072, "b": 7.015, "c": 8.452, "beta": 113.52}, "sites": [["La", "2e", 0.1867, 0.25, 0.0941], ["La", "2e", 0.7837, 0.25, 0.6508], ["La", "4f", 0.3485, 0.0183, 0.7201], ["Co", "2e", 0.4104, 0.25, 0.3977], ["Zn", "2e", 0.0442, 0.25, 0.393], ["Zn", "2e", 0.7171, 0.25, 0.0094]]}}, "values": {"formation_energy_eV_per_atom": -0.151, "energy_above_hull_meV_per_atom": 67, "cohesive_energy_eV_per_atom": 3.49, "band_gap_eV": 0.0, "states_at_fermi_level_per_eV_per_atom": 0.83, "unenhanced_sommerfeld_coefficient_mJ_per_K2_per_mol_of_atoms": 1.95, "density_g_per_cm3": 6.45, "volume_Å3_per_atom": 27.4, "magnetic_order": "none", "dimensions_of_bonding": 3, "is_polar": false, "nearest_neighbours_Å": {"La–Co": 2.3, "Co–Zn": 2.54, "La–Zn": 3.03}, "neighbours": {"La1": "1 Co at 2.30 Å, 4 Zn (1 at 3.03, 1 at 3.07 and 2 at 3.78 Å) and 3 La (2 at 3.56 and 1 at 3.71 Å)", "La2": "1 Co at 2.60 Å, 2 Zn at 3.26 and 3.45 Å and 5 La (2 at 3.43, 1 at 3.71 and 2 at 3.72 Å) [2 more Co at 3.70 Å]", "La3": "2 Co at 3.01 and 3.41 Å, 4 Zn at 3.12 to 3.19 Å and 5 La at 3.27 to 3.78 Å", "Co": "6 La (1 at 2.30, 1 at 2.60, 2 at 3.01 and 2 at 3.41 Å) and 1 Zn at 2.54 Å", "Zn1": "1 Co at 2.54 Å, 5 La (1 at 3.03, 2 at 3.16 and 2 at 3.18 Å) and 1 Zn at 3.07 Å", "Zn2": "8 La (6 at 3.07 to 3.26 and 2 at 3.78 Å) and 1 Zn at 3.07 Å"}, "shortest_distances_of_other_pairs_Å": {"Co–Co": 3.95}, "lowest_mixture_of_other_formulas": [{"formula": "La2Zn", "space_group": "I4/mmm", "share_of_atoms": 0.429, "formation_energy_eV_per_atom": -0.242, "structure_is_by_analogy": true}, {"formula": "LaCo", "space_group": "P6_3/mmc", "share_of_atoms": 0.286, "formation_energy_eV_per_atom": -0.07, "structure_is_from": "our own calculations"}, {"formula": "LaZn", "space_group": "Pm-3m", "share_of_atoms": 0.286, "formation_energy_eV_per_atom": -0.329, "structure_is_from": "the Materials Project"}], "energy_above_that_mixture_meV_per_atom": 67}, "notes_on_the_results": {"notes": ["No lower state came from starting with parallel or opposed spins."]}, "run_times": {"relaxation_and_ground_state": ["The learned potential PET-OMat, first guess at the structure, which DFT may not use (14 atoms): 12 s on 4 vCPUs (AMD EPYC).", "r²SCAN single point (14 atoms, 24 k-points, spin-polarised): 59 s on 4 vCPUs (AMD EPYC).", "r²SCAN single point, 21 runs: from 10 s (14 atoms, 144 k-points, light settings) to 93 s (14 atoms, 120 k-points, spin-polarised, light settings) on 16 vCPUs, summing to 13 min.", "r²SCAN relaxation (14 atoms, 120 k-points, 8 steps): 25 s on 16 vCPUs (AMD EPYC).", "r²SCAN single point with band energies (14 atoms, 120 k-points, bands at 198 k-points): 30 s on 16 vCPUs (AMD EPYC).", "Together these used 3.7 vCPU-hours."]}}